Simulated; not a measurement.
{"formula": "Ba4SnSb", "space_group": "I4_1/amd", "property": "magnetic ground state among collinear orders", "method": {"name": "r²SCAN", "program": "dft", "known_error": "On metals with no moment on V to Ni or in an f shell in our tests, it told rightly whether a magnet has a net moment or is an antiferromagnet in 4 of 7, gave moments to 7 of 18 that have no magnetic order, and made weak magnets' moments several times too large. Its competing phases and elements may have used any of our builds. Put on one zero, their energies agreed within 0.13 meV per atom in nine of ten, but about one magnetic run in fifty ended in another state."}, "notes": ["The moments are spins alone, and a site's is that within a sphere whose radius is about 0.4 of its atom's shortest bond.", "The values with spin–orbit coupling rest on a further run, with no atom moved and the spins started along c. All the others leave it out.", "The polarisation is averaged over about 0.1 eV."], "caution": "Some of these results are doubtful; see the notes after them.", "values": {"magnetic_order": "ferromagnetic", "kind_of_order_is_decided_in_this_method": true, "net_moment_μB_per_formula_unit": 0.95, "magnetisation_T": 0.038, "site_moments_μB": {"Ba": 0.05, "Sn": -0.04}, "spin_polarisation_at_fermi_level_percent": 44, "with_spin_orbit": {"net_spin_moment_μB_per_formula_unit": 0.98}, "without_it_on_the_same_k_points": {"net_spin_moment_μB_per_formula_unit": 0.99}, "list_of_orders": [{"order": "parallel spins", "energy_meV_per_magnetic_atom": 0}, {"order": "no moments", "energy_meV_per_magnetic_atom": 9.4}]}, "structure": {"origin_choice": 2, "cell": {"a": 8.329, "c": 16.69}, "sites": [["Ba", "16f", 0.2478, 0, 1], ["Sn", "4a", 0, 0.75, 0.125], ["Sb", "4b", 0, 0.25, 0.375]], "relaxed_in": "r²SCAN", "starting_structure": "a calculated one from the Alexandria database"}, "ground_state": {"method": "r²SCAN", "program": "dft", "energy_above_hull_meV_per_atom": 25}, "notes_on_the_results": {"notes": ["By their coarse meshes of k-points, the list's energies can be several meV off.", "DFT often gives a metal weak moments that the real one lacks, so this one's may not be real.", "This is the lowest state found from seven collinear starts. The list's distances and energies, per Ba or Sn atom, are from rougher runs with fewer k-points, on the structure relaxed from parallel spins. With the full k-points, and relaxed only where that promised a gain, the best other state lies 8.1 meV per Ba or Sn atom higher. Most of the moment lies outside the spheres of the atoms that count as magnetic, so these energies aren't couplings between those atoms' spins.", "The minority spin has a gap of 0.74 eV, with the Fermi level within 0.05 eV of its upper edge."]}}